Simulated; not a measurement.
{"formula": "GdCrO4", "space_group": "I4_122", "property": "magnetic ground state among collinear orders", "method": {"name": "r²SCAN+U (U = 1 eV on Cr)", "program": "dft", "known_error": "On oxides and halides with a U in our tests, it told rightly whether a magnet has a net moment or is an antiferromagnet in 158 of 184, missed measured ordered moments by 0.3 μB on average, and gave an order to 10 of 11 that really have none. Its competing phases and elements may have used one too. Put on one zero, their energies agreed within 0.13 meV per atom in nine of ten, but about one magnetic run in fifty ended in another state."}, "notes": ["The moments are spins alone, and a site's is that within a sphere whose radius is about 0.4 of its atom's shortest bond.", "In our tests on oxides, the gap in r²SCAN with a U missed measured ones by 0.5 eV on average, and was about as often too wide as too narrow.", "With a U, an order of the d orbitals can distort a crystal far more than it really does."], "caution": "Some of these results are doubtful; see the notes after them.", "values": {"magnetic_order": "ferromagnetic", "kind_of_order_is_decided_in_this_method": true, "net_moment_μB_per_formula_unit": 8.0, "magnetisation_T": 1.14, "site_moments_μB": {"Gd": 6.89, "Cr": 0.8}, "list_of_orders": [{"order": "parallel spins", "energy_meV_per_magnetic_atom": 0}, {"order": "spins opposed in none of the Cr–Cr pairs at 3.93 Å, none at 5.99 Å, all of the Gd–Gd pairs at 3.93 Å and half of the Cr–Gd pairs at 3.15 Å", "energy_meV_per_magnetic_atom": 2.1}, {"order": "spins opposed in 1/4 of the Cr–Cr pairs at 3.93 Å, half at 5.99 Å, 3/4 of the Gd–Gd pairs at 3.93 Å and half of the Cr–Gd pairs at 3.15 Å", "energy_meV_per_magnetic_atom": 3.6}, {"order": "Cr opposed to Gd (spins opposed in none of the Cr–Cr pairs at 3.93 Å, none at 5.99 Å, none of the Gd–Gd pairs at 3.93 Å and all of the Cr–Gd pairs at 3.15 Å)", "energy_meV_per_magnetic_atom": 5.4}, {"order": "spins opposed in all of the Cr–Cr pairs at 3.93 Å, none at 5.99 Å, all of the Gd–Gd pairs at 3.93 Å and all of the Cr–Gd pairs at 3.15 Å", "energy_meV_per_magnetic_atom": 8.0}]}, "measured": ["The measured magnetic order of its Cr atoms is ferromagnetic, with the Gd sublattice ordering below 4.8 K, by magnetisation and heat capacity (Palacios et al., Physical Review B, 2016).", "A real order can be non-collinear, or repeat over a longer distance than any of the few arrangements that are calculated.", "Measured on GdCrO4 (I41/amd): ordered moment 6.8 μB (for Gd, 2 K, neutron powder diffraction).", "Measured on GdCrO4 (I41/amd): ordered moment 1 μB (for Cr, 2 K, neutron powder diffraction).", "Measured on GdCrO4 (I41/amd): saturation moment per atom 1.312 μB (powder, 4 K, SQUID magnetometry at 9 T)."], "structure": {"cell": {"a": 7.195, "c": 6.306}, "sites": [["Gd", "4a", 0, 0, 0], ["Cr", "4b", 0, 0, 0.5], ["O", "16g", 0.0051, 0.6812, 0.9217]], "relaxed_in": "r²SCAN+U (U = 1 eV on Cr)", "starting_structure": "a measured one from the Crystallography Open Database"}, "ground_state": {"method": "r²SCAN+U", "program": "dft", "energy_above_hull_meV_per_atom": 0}, "notes_on_the_results": {"notes": ["By their coarse meshes of k-points, the list's energies can be several meV off.", "The crystal's structure is within 0.1 Å of space group I4_1/amd.", "The crystal's relaxation began in space group I4_1/amd with 12 atoms in the primitive cell, and didn't keep that symmetry.", "Learned potentials relaxed some other structures of this formula and put them higher, and DFT didn't calculate them, so one may still be lower.", "This is the lowest state found from 18 collinear starts. The list's distances and energies, per Gd or Cr atom, are from rougher runs with fewer k-points, on the structure relaxed from parallel spins. With the two compared states relaxed and with the full k-points, the best other state lies 2.1 meV per Gd or Cr atom higher. The list leaves out further states, from +4.8 up.", "The electrons with a U may settle in several states, and this is the lowest that a search found in this cell. The orbitals with a U have less symmetry than the starting structure, and the atoms were free to follow. A run that starts from free atoms' orbitals, with high parallel spins, ends instead in a metal. Before DFT's relaxation, which may have begun from a structure that a learned potential had relaxed, that lies 5 meV per atom above the lowest state that a search of the orbitals finds."]}}